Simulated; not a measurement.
{"formula": "YSc3O6", "space_group": "Ia-3", "property": "large polarons", "method": {"name": "r²SCAN, by Fröhlich's model and Feynman's solution of it, from the band masses, the Born charges and the vibrations at Γ", "program": "dft", "known_error": "In our tests on six simple semiconductors and halides, the electrons' coupling lay within 20% of the value that follows from measurements in five (listed by Devreese, arXiv:cond-mat/0004497) and was half of it in CuCl (whose measured phonon we took from memory), and holes, edges of d or f bands and compounds of Pb, Bi or Po weren't tested."}, "notes": ["Masses are in electron masses, at the polar phonons' energy from each band edge, and α is the Fröhlich coupling. The model leaves out short-range forces, which can trap a carrier whatever its α.", "Here k is in the reciprocal vectors of the cell that is given.", "The remaining notes are on the crystal's structure and ground state.", "The gap in r²SCAN is typically 20 to 30% too narrow, by our tests."], "caution": "Some of these results are doubtful; see the notes after them.", "structure": {"cell": {"a": 10.032}, "sites": [["Y", "8a", 0, 0, 0], ["Sc", "24d", 0.2804, 0, 0.25], ["O", "48e", 0.1022, 0.1484, 0.6318]], "relaxed_in": "r²SCAN", "starting_structure": "an ordered model of a disordered alloy, made by putting other elements into a structure from the Materials Project or the Crystallography Open Database and relaxing it with the learned potential PET-OMat"}, "values": {"electron_frohlich_coupling": 2.52, "electron_polaron_binding_meV": 205, "electron_polaron_mass_m_e": 1.8, "hole_frohlich_coupling": 5.29, "hole_polaron_binding_meV": 450, "hole_polaron_mass_m_e": null, "mean_longitudinal_polar_phonon_meV": 79}, "ground_state": {"method": "r²SCAN", "program": "dft", "energy_above_hull_meV_per_atom": 33, "magnetic_order": "none"}, "notes_on_the_results": {"notes": ["ε∞ is 4.15 and ε₀ is 17.1, and 1/ε∞ − 1/ε₀, as a mean over directions, is 0.182. The longitudinal polar modes that screen most lie between 71 and 87 meV.", "Electrons, at Γ: the conductivity mass is 1.1, and α uses ⟨√m⟩² = 1.1. Summed over the polar modes, α is 2.52, and with a mean phonon of 79 meV the length √(ħ/2mω) is 6.7 Å. The polaron is bound by 205 meV, and its mass is 1.8.", "Holes, at a point near k = (0.8, 0, 0): the conductivity mass is 3.7, and α uses ⟨√m⟩² = 4.8. Summed over the polar modes, α is 5.29, and with a mean phonon of 79 meV the length √(ħ/2mω) is 3.2 Å. The polaron is bound by 450 meV, and its mass is 19. With the band's anisotropy, the coupling is taken to add to the polaron's mass as α = 5.54 would in a round band. By direction and band, the masses run from about 3.0 to 12 or more, so one mass stands for them only roughly. The polaron's mass counts as no value, since at so strong a coupling it rises steeply with any error in α, and the carrier may trap itself."]}, "run_times": {"this_property": ["r²SCAN DFPT Γ-point phonons, permittivity and Born charges with their ground state (40 atoms, 3×3×3 k-mesh, 3×3×3 k-mesh for the density and further k-points of its own for the field's response): 1.7 min on 16 vCPUs (AMD EPYC).", "r²SCAN single point with band energies, 2 runs (40 atoms, 3×3×3 k-mesh): 22 s (bands at 56 k-points) and 32 s (bands at 98 k-points) on 16 vCPUs (AMD EPYC).", "Together these used 42 vCPU-minutes."]}}